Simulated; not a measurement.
{"formula": "YAuO2", "space_group": "R-3m", "property": "spin–orbit splittings at the band edges", "method": {"name": "r²SCAN with spin–orbit coupling", "program": "dft", "known_error": "In our tests on 11 semiconductors with no atom heavier than tellurium, r²SCAN's split-off energies were typically 5% under the measured ones (in Carrier and Wei, arXiv:cond-mat/0403409), while its gaps are usually too narrow, and its spin splittings have had only one test against measurement (Sakano et al., arXiv:1205.3005)."}, "notes": ["The bands, and so the gap, were made self-consistent with spin–orbit coupling, with no atom moved.", "The crystal has an inversion, which with time reversal keeps every level twofold, so no band's spins are split.", "Coordinates of k are in the reciprocal axes of the conventional cell.", "The remaining notes are on the crystal's structure and ground state.", "In our tests on compounds of Rh, Ir, Pd, Pt or Au with oxygen or a halogen, the gap in r²SCAN was typically 30 to 50% narrower than HSE06's, which may itself be too wide.", "With spin–orbit coupling a gap in r²SCAN is usually too narrow, so it needn't be nearer the real one than the gap without."], "values": {"r²SCAN_gap_without_the_coupling_eV": 3.02, "r²SCAN_gap_with_the_coupling_eV": 2.72, "valence_top_at": "zone-boundary point k = (0.5, 0, 0.5)", "conduction_bottom_at": "zone-boundary point k = (0.5, 0, 0.5)", "valence_spin_splitting_meV": 0, "valence_spin_splitting_coefficient_α_eV_Å": 0, "conduction_spin_splitting_meV": 0, "conduction_spin_splitting_coefficient_α_eV_Å": 0}, "structure": {"cell": {"a": 3.556, "c": 18.08}, "sites": [["Y", "3a", 0, 0, 0], ["Au", "3b", 0, 0, 0.5], ["O", "6c", 0, 0, 0.3883]], "relaxed_in": "r²SCAN", "starting_structure": "a calculated one from the Alexandria database"}, "ground_state": {"method": "r²SCAN", "program": "dft", "energy_above_hull_meV_per_atom": 60, "magnetic_order": "none"}, "notes_on_the_results": {"notes": ["Without the coupling, the valence edge at the zone-boundary point k = (0.5, 0, 0.5) has three levels within 612 meV. With it, the second pair of levels there lies 544 meV lower than the first, and the third 1.15 eV lower. The closest fit to one threefold level has a split-off energy of 755 meV. That doesn't count as a value, since levels so far apart may be unrelated, and fit by chance.", "Without the coupling, the conduction edge isn't a threefold level that lies clear of the other bands, so it gets no split-off energy."]}, "run_times": {"this_property": ["r²SCAN+SOC single point with band energies (4 atoms, 196 k-points, with a search for the band edges over many further k-points): 12 s on 4 vCPUs (AMD EPYC)."]}}